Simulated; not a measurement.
{"material": "amorphous Mg₅₅Si₄₅ oxynitride with 22% N", "family": "silicate, aluminate and oxynitride glasses", "design": {"Al": 0, "Mg": 55, "Sr": 0, "La": 0, "Y": 0, "Sc": 0, "Ta": 0, "Ti": 0, "nitrogen": 22}, "nominal_atomic_percent": {"Mg": 23.85, "Si": 19.51, "O": 44.18, "N": 12.46}, "method": "A learned potential (a NEP fitted to r²SCAN) cooled 16 melts of about 401 atoms from 3936 K at 7 K/ps in LAMMPS. Anions were kept from pairing in the melts, and any percentage of N in the name is of the anions. The densities and neighbours are the potential's, at 300 K, over the 16 that stayed amorphous. The mean coordination counts the anions around a cation, which lie within 2.7 Å of Mg and 2.1 Å of Si, or 0.1 Å more for nitrogen. The neighbours are counted in the same way. The rest are means over small cells, which the potential quenched faster. r²SCAN in the DFT code relaxed the atoms without spin, in a cell whose volume the potential had set, and HSE06 was run on the result. A gap lies between a cell's highest filled and lowest empty levels at Γ, so tail and defect states count. The formation energy is from the elements' crystals and O₂ and N₂ molecules, with no correction. The quench is many orders of magnitude faster than any real melt's, and the glass has no hydrogen or pores, so a deposited film may be denser or lighter. This composition may crystallise, unmix or lose nitrogen when it is really melted.", "check_against_measurements": {"summary": "This method's density was compared with 56 measurements on bulk silicate, aluminate and oxynitride glasses, of which 23 were new after the potential's last refit. It was 4% low on average and 11% low at worst, in the only glass with Ta, and a change between two glasses was off by 3.7% (root mean square). Only one glass had Ti, and every one with nitrogen also had Mg, Sr, Sc, Y or La. The number density is the same quantity over the known mean mass, so it has the same errors. No deposited film was compared, and nor was any gap, formation energy or coordination number.", "properties": {"density": {"bar": "met", "least_change_taken_as_resolved": "8%"}, "number density": {"bar": "met", "least_change_taken_as_resolved": "8%"}}}, "density_g_per_cm3": {"mean": 2.798, "standard_error": 0.009}, "atoms_per_nm3": {"mean": 83.863, "standard_error": 0.266}, "mean_coordination": {"mean": 4.45, "standard_error": 0.012}, "formation_energy_ev_per_atom": {"mean": -2.486, "standard_error": 0.005}, "r2scan_gap_ev": {"mean": 3.371, "standard_error": 0.072}, "hse06_gap_ev": {"mean": 4.279, "standard_error": 0.075}, "each_glass_density_g_per_cm3": [2.821, 2.823, 2.768, 2.785, 2.829, 2.808, 2.813, 2.844, 2.822, 2.786, 2.818, 2.742, 2.761, 2.836, 2.784, 2.721], "neighbours": {"Mg": {"O": {"number": 3.951, "distance_angstrom": 2.092}, "N": {"number": 0.867, "distance_angstrom": 2.216}}, "Si": {"O": {"number": 2.653, "distance_angstrom": 1.65}, "N": {"number": 1.348, "distance_angstrom": 1.717}}}, "small_cells": {"asked": 6, "relaxed": 6, "with_hse06": 6, "whose_relaxation_ended_early": 0, "with_crystalline_order": 0}, "run_times": ["a learned potential's quench at 7 K/ps in LAMMPS, 4 melts to a run, 4 runs (399 to 401 atoms): 3,818 to 4,095 s each on 4 vCPUs (AMD EPYC).", "a learned potential's quench of 6 small cells in LAMMPS (81 atoms): 373 s on 4 vCPUs (AMD EPYC).", "r²SCAN relaxation, 6 runs (78 to 81 atoms): 22 to 26 s each on 16 vCPUs (AMD EPYC, Intel Xeon).", "r²SCAN single point, 6 runs (78 to 81 atoms): 5 to 11 s each on 16 vCPUs (AMD EPYC, Intel Xeon).", "HSE06 single point, 6 runs (78 to 81 atoms): 19 to 24 s each on 16 vCPUs (AMD EPYC)."]}